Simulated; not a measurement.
{"formula": "Ti8Nb2Ir", "space_group": "C2/m", "property": "relaxed structure and formation energy", "method": {"name": "r²SCAN", "program": "dft", "known_error": "On alloys and other crystals with few anions or none in our tests, it missed measured formation enthalpies by 0.05 eV per atom and volumes by 1.5% on average. Its competing phases and elements may have used any of our builds. Put on one zero, their energies agreed within 0.13 meV per atom in nine of ten, but about one magnetic run in fifty ended in another state."}, "notes": ["A learned potential took the relaxation's first steps, and DFT finished it. No distortion of lower symmetry was looked for, except any that an order of spins or orbitals brings, so the crystal may be unstable against one.", "The values with spin–orbit coupling rest on a further run, with no atom moved and the spins started along c. All the others leave it out.", "The hull is built from a list of measured and predicted phases of these elements, in the same method. Most of those were relaxed by a learned potential and then loosely by DFT, which in a few left the potential's cell as it was.", "In our tests the cohesive energies of 22 transition metals missed by 0.4 eV per atom on average, and a compound carries its elements' errors in proportion.", "The states at the Fermi level are averaged over about 0.1 eV.", "A label such as Ti1 counts that element's sites, in the structure's order.", "The formation energy is relative to ω-Ti (lower in r²SCAN than its usual form), bcc Nb and fcc Ir.", "Our list of phases has no other structure of this formula, so none was compared.", "r²SCAN can give a metal moments that are too large, or that the real one lacks, and can choose the wrong order."], "structure": {"cell": {"a": 15.331, "b": 4.504, "c": 5.372, "beta": 90.56}, "sites": [["Ti", "4i", 0.0817, 0, 0.5825], ["Ti", "4i", 0.1698, 0, 0.0989], ["Ti", "4i", 0.356, 0, 0.1922], ["Ti", "4i", 0.4563, 0, 0.727], ["Nb", "4i", 0.2684, 0, 0.6461], ["Ir", "2a", 0, 0, 0]], "relaxed_in": "r²SCAN", "before_relaxation": {"source": "a calculated one from the Alexandria database", "space_group": "C2/m", "cell": {"a": 15.291, "b": 4.539, "c": 5.35, "beta": 90.76}, "sites": [["Ti", "4i", 0.0831, 0, 0.5802], ["Ti", "4i", 0.1709, 0, 0.0931], ["Ti", "4i", 0.3565, 0, 0.2023], ["Ti", "4i", 0.4558, 0, 0.7284], ["Nb", "4i", 0.2685, 0, 0.6493], ["Ir", "2a", 0, 0, 0]]}}, "values": {"formation_energy_eV_per_atom": -0.201, "energy_above_hull_meV_per_atom": 22, "cohesive_energy_eV_per_atom": 5.42, "band_gap_eV": 0.0, "states_at_fermi_level_per_eV_per_atom": 1.04, "unenhanced_sommerfeld_coefficient_mJ_per_K2_per_mol_of_atoms": 2.45, "density_g_per_cm3": 6.81, "volume_Å3_per_atom": 16.86, "magnetic_order": "antiferromagnetic", "kind_of_order_is_decided_in_this_method": true, "net_moment_μB_per_formula_unit": 0.0, "formation_energy_with_spin_orbit_eV_per_atom": -0.201, "band_gap_with_spin_orbit_eV": 0.0, "states_at_fermi_level_with_spin_orbit_per_eV_per_atom": 1.04, "dimensions_of_bonding": 3, "is_polar": false, "nearest_neighbours_Å": {"Ti–Ir": 2.58, "Ti–Ti": 2.65, "Ti–Nb": 2.79}, "neighbours": {"Ti1": "1 Ir at 2.58 Å, 9 Ti at 2.65 to 3.07 Å and 3 Nb (1 at 2.88 and 2 at 3.45 Å) [1 more Ir at 3.36 Å]", "Ti2": "1 Ir at 2.65 Å, 7 Ti at 2.77 to 3.12 Å and 4 Nb (2 at 2.80, 1 at 2.88 and 1 at 3.29 Å)", "Ti3": "8 Ti at 2.73 to 3.25 Å and 4 Nb (1 at 2.79, 2 at 3.08 and 1 at 3.21 Å)", "Ti4": "2 Ir at 2.77 Å, 11 Ti at 2.79 to 3.25 Å and 1 Nb at 2.91 Å", "Nb": "12 Ti at 2.79 to 3.45 Å and 2 Nb at 2.80 Å", "Ir": "8 Ti (2 at 2.58, 2 at 2.65 and 4 at 2.77 Å) [cube]"}, "lowest_mixture_of_other_formulas": [{"formula": "Ti", "share_of_atoms": 0.455}, {"formula": "Ti3Ir", "space_group": "Pm-3n", "share_of_atoms": 0.364, "formation_energy_eV_per_atom": -0.614, "structure_is_from": "the Materials Project"}, {"formula": "Nb", "share_of_atoms": 0.182}], "energy_above_that_mixture_meV_per_atom": 22}, "run_times": {"relaxation_and_ground_state": ["The learned potential PET-MAD, first guess at the structure, which DFT may not use (11 atoms): 11 s on 4 vCPUs (AMD EPYC).", "r²SCAN single point, 2 runs (11 atoms): 15 s (240 k-points, light settings) and 21 s (60 k-points, spin-polarised) on 4 vCPUs (AMD EPYC).", "r²SCAN single point, 29 runs: from 14 s (11 atoms, 240 k-points, spin-polarised, light settings) to 2.2 min (22 atoms, 144 k-points, spin-polarised, light settings) on 16 vCPUs (AMD EPYC), summing to 20 min.", "r²SCAN relaxation, 5 runs: from 18 s (11 atoms, 216 k-points, 7 steps) to 2.5 min (22 atoms, 120 k-points, spin-polarised, 10 steps) on 16 vCPUs (AMD EPYC), summing to 6.5 min.", "r²SCAN single point (11 atoms, 240 k-points, spin-polarised, light settings): 27 s on 16 vCPUs (AMD EPYC).", "r²SCAN single point with band energies (22 atoms, 288 k-points, bands at 194 k-points, spin-polarised): 2.4 min on 16 vCPUs (AMD EPYC).", "r²SCAN single point with density of states (22 atoms, 60 k-points, 480-point k-mesh for the density of states, spin-polarised): 77 s on 16 vCPUs (AMD EPYC).", "r²SCAN+SOC single point with density of states (22 atoms, 60 k-points, 480-point k-mesh for the density of states): 3.5 min on 16 vCPUs (AMD EPYC).", "Together these used 9.1 vCPU-hours."]}}